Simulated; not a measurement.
{"reaction": "[Ni(H₂O)₆]²⁺ + C₄H₂O₄²⁻ ⇌ [Ni(C₄H₂O₄)(H₂O)₅] + H₂O", "what": "Binding of C₄H₂O₄²⁻, to give Ni(II) with 1 × maleate, at a net charge of 0", "ligand": {"name": "maleate", "as_a_neutral_molecule": "C₄H₄O₄", "SMILES_without_its_movable_protons,_and_with_its_donors_numbered": "[O-:1]C(=[O:2])/C=C\\C([O-:3])=[O:4]"}, "about": "An equilibrium in water at 25 °C and infinite dilution, of the sort that decides what wet etches, cleans and polishes dissolve and keep in solution. A complex here has one central atom, and is given in its lowest form found, with whatever number of bound waters that has. Ions and ligands are crossed to fill series, so many of these species would really precipitate, polymerise or react further, or form too slowly to be seen, and none of that is considered.", "series": ["Binding of C₄H₂O₄²⁻, to give M(II) with 1 × maleate, at a net charge of 0", "Binding of L, with a charge of −2, to give Ni(II) with 1 × L, at a net charge of 0", "Binding of C₄H₂O₄²⁻, to give Ni(II) with n × maleate, at a net charge of +2 − 2n"], "method": {"solvent": "There are two models of the water, both inside a continuum. The fuller one gives each solute 12 explicit outer waters, beyond any that are bound to its centre. The other has no outer waters. The continuum has no hydrogen bonds, and hydrates small or highly charged ions too weakly, so without outer waters a reaction that neutralises charge is often too favourable by many powers of ten.", "structures": "The learned potential OrbMol-v2, with a cheap continuum and corrections from DFT, searched the number of bound waters, the donors, the protons' places, the shape and the conformation. The lowest forms were then relaxed in B3LYP-D4 by PySCF, in C-PCM water with SMD's radii, with def2-SVP on H to F, def2-TZVP on heavier atoms (less the main groups' f functions), and diffuse functions on N, chalcogens and halogens. They were ranked by their free energy in ωB97M-V, the main method, less 8 kJ/mol for each bound water, which is our estimate of its gain from outer waters. The lowest was given outer waters, as were any close second and any likely form with one or two more bound waters, which may last only among outer ones. The lowest of those was then taken, by that method and the potential's vibrations, or by DFT's own where those were in doubt. It's used in every method. The model with no outer waters uses the form from which that cluster was begun, which needn't be its own lowest. Except under its clusters, a species is described below as it is with no outer waters.", "outer_waters": "The learned potential searched about 250 arrangements of the outer waters on that form, and B3LYP-D4 relaxed the whole of the likeliest cluster in which the solute keeps its protons and ligands. Its vibrations are from one-sided differences of DFT's forces, less the potential's estimate of their anharmonic error. A solute X has the chemical potential of X(H₂O)₁₂, less that of (H₂O)₁₂ at a twelfth of the liquid's concentration. One minimum so stands for the liquid's many arrangements. Bound waters may come off as it relaxes, which leaves more than 12 outer ones, and those further ones are subtracted at water's own chemical potential. The solute's conformation isn't searched again among the waters, so it may keep an inner hydrogen bond that they would really open. A free ligand, or an ion with only water's ligands, usually has the mean of two or three independent searches. Any CCSD(T) value with outer waters is ωB97M-V's, plus what CCSD(T) changes in the reaction without them, in which each proton is for this counted as H₃O⁺ less H₂O. There is none if a species has another form among the waters.", "free_energies": "All methods share the terms for nuclear motion: a rigid rotor with B3LYP-D4's unscaled harmonic vibrations, from differences of its forces, with Grimme's free-rotor entropy for modes under about 100 cm⁻¹. Small imaginary wavenumbers, which waters' nearly free turns often give, count as real. The terms include the spin's multiplicity and the symmetry number, which for a complex and its clusters is that of its donors on the nearest ideal polyhedron, halved if it's chiral and its ligand isn't. A linear complex has the whole molecule's, if that is larger. Other forms, conformers and orbital degeneracy aren't counted. Solutes are at 1 mol/L, and water is the pure liquid.", "energies": "Final energies are single points by PySCF, in the def2-TZVPD basis with density fitting, in SMD's continuum of water at 25 °C, with SMD18's radii for Br and I and at least 2 Å for each metal. Elements past Kr have def2's scalar-relativistic core potentials, and there is no other relativity, no spin–orbit coupling and no counterpoise correction. The second continuum is C-PCM, with 1.2 times the van der Waals radii (1.32 Å for H, and at least 2.4 Å for metals) and no surface tensions. The values in a vacuum are on the same structures. There most ions with two or more negative charges don't bind their last electrons, which only the basis holds in. Open shells are unrestricted. Several fillings of the centre's open shell were tried where its levels lie close.", "water": "With outer waters, a water molecule's chemical potential is the step from (H₂O)₁₂ to (H₂O)₁₃, by the means of about 16 searches of each. Without them, it's that of one molecule in the continuum, at 55.34 mol/L.", "properties": "Charges, spins and Wiberg's bond orders are of ωB97M-V's orbitals in SMD, in intrinsic atomic orbitals that are built on the free atoms' Hartree–Fock orbitals. The frontier levels are that calculation's too, where the lowest empty one is often a diffuse state, and the dipole is about the centre of mass.", "tests": "Of 464 species that were searched again with twice the starts, 13 came out over 14 kJ/mol lower with outer waters, which is 2.5 powers of ten in a constant, and 13 as much higher. The largest fall was 25 kJ/mol. Of 925 searches of outer waters on ions that had several, 1 ended over 25 kJ/mol above their middle one, or the lower of two. Such a stray is left out, but wouldn't be noticed in a complex with a ligand, which nearly always has only one. In 189 reactions with no outer waters, ωB97M-V/def2-QZVPPD was 2.9 kJ/mol from the main method on average (4.2% of their free energies' mean size). In 189 reactions with no outer waters, ωB97M-V by Psi4 was 0.9 kJ/mol from the main method on average (1.3% of their free energies' mean size).", "runs": "The runs below include those on rival forms, whose warnings needn't apply to the forms that are used."}, "results": [{"model": "with 12 outer waters", "equation": "[Ni(H₂O)₆]²⁺ + C₄H₂O₄²⁻ ⇌ [Ni(C₄H₂O₄)(H₂O)₅] + H₂O", "known_error": "Against 553 binding constants that were measured, or follow from measured constants, ωB97M-V's values with 12 outer waters were 2.5 powers of ten off on average (50% of their mean size), with a mean error of +1.8. The other methods' average misses were: PBE0-D3(BJ) 3.3, r²SCAN-D4 2.9, CCSD(T) 2.5 (on 131). Between like-charged cases that differ only in the ion or the ligand, the 2741 changes were off by 67% of their measured mean size, and 92% of the 1754 of a power of ten or more had the right sign. Within one oxidation state, the 2708 changes were off by 67% of their measured mean size, and 92% of the 1736 of a power of ten or more had the right sign. The check of ωB97M-V, whose marks were 2 powers of ten, 50% and 85%, was missed. For the 172 with a ligand that we class, like this one, as binding by two donors, the mean error was +2.3, with a standard deviation of 1.8. For the 77 with this case's charges, the mean error was +2.1, with a standard deviation of 2.1. For the 43 with this ion, the mean error was +3.4, with a standard deviation of 2.5. For the 2 with this ligand, the mean error was +2.3.", "scatter": "Independent searches of one solute's outer waters scatter by about 6 kJ/mol, which here is a standard deviation of about 1.3 in the value.", "log₁₀ K of binding": {"ωB97M-V": 6.2, "PBE0-D3(BJ)": 7.8, "r²SCAN-D4": 7.3}, "agreement": "The 3 methods agree in sign, and span 1.6, or 26% of ωB97M-V's value. They share the structures and the model of the water, whose errors aren't in that spread."}, {"model": "with no outer waters", "equation": "[Ni(H₂O)₆]²⁺ + C₄H₂O₄²⁻ ⇌ [Ni(C₄H₂O₄)(H₂O)₅] + H₂O", "known_error": "Against 553 binding constants that were measured, or follow from measured constants, ωB97M-V's values with no outer waters were 9.3 powers of ten off on average (185% of their mean size), with a mean error of +9.3. The other methods' average misses were: PBE0-D3(BJ) 10.0, r²SCAN-D4 10.1, LC-ωPBE-D3(BJ) 10.4, CCSD(T) 9.1 (on 188). Between like-charged cases that differ only in the ion or the ligand, the 2741 changes were off by 121% of their measured mean size, and 93% of the 1754 of a power of ten or more had the right sign. Within one oxidation state, the 2708 changes were off by 120% of their measured mean size, and 93% of the 1736 of a power of ten or more had the right sign. The check of ωB97M-V, whose marks were 2 powers of ten, 50% and 85%, was missed. For the 172 with a ligand that we class, like this one, as binding by two donors, the mean error was +9.8, with a standard deviation of 4.6. For the 77 with this case's charges, the mean error was +10.2, with a standard deviation of 3.4. For the 43 with this ion, the mean error was +9.3, with a standard deviation of 5.4. For the 2 with this ligand, the mean error was +9.7.", "log₁₀ K of binding": {"ωB97M-V": 12.2, "PBE0-D3(BJ)": 12.8, "r²SCAN-D4": 14.0, "LC-ωPBE-D3(BJ)": 12.0}, "agreement": "The 4 methods agree in sign, and span 2.0, or 16% of ωB97M-V's value. They share the structures and the model of the water, whose errors aren't in that spread.", "in_another_continuum": {"ωB97M-V in C-PCM": 20.3}}], "free_energy's_parts_kJ_per_mol": {"ωB97M-V energy in a vacuum": -1664.7, "ωB97M-V SMD solvation": 1564.0, "B3LYP-D4 nuclear motion, with spin and symmetry": 31.0, "total with no outer waters": -69.6, "ωB97M-V change to the model with outer waters": 34.2, "total with 12 outer waters": -35.5}, "species": [{"species": "[Ni(H₂O)₆]²⁺", "spin": "triplet", "spins_tried": ["triplet"], "ωB97M-V_⟨S²⟩": 2.003, "coordination_number": 6, "shape": "octahedral", "bonds_to_the_centre": [{"donor": "H₂O", "B3LYP-D4_lengths_Å": [2.083, 2.084, 2.085, 2.086, 2.086, 2.088], "ωB97M-V_bond_orders": [0.17, 0.17, 0.17, 0.17, 0.17, 0.16]}], "ωB97M-V_charges_e": {"Ni": 1.42, "H₂O, on average": 0.1}, "ωB97M-V_spin_on_the_centre": 1.78, "most_positive_proton": {"on": "O", "ωB97M-V_charge_e": 0.436, "B3LYP-D4_bond_length_Å": 0.972}, "ωB97M-V_levels_eV": {"highest filled": -11.33, "lowest empty": 0.349}, "ωB97M-V_dipole_D": 3.65, "ωB97M-V_SMD_solvation_energy_kJ_per_mol": -916.6, "B3LYP-D4_zero_point_energy_kJ_per_mol": 390.5, "B3LYP-D4_symmetric_stretch_of_the_bonds_to_the_centre_cm⁻¹": 361, "symmetry_number": 24, "searched": {"relaxations by the learned potential": 264, "constitutions ranked by DFT": 7, "forms that DFT began to relax": 5}, "its_clusters_with_outer_waters": [{"hydrogen_bonds_given_to_the_outer_waters": 12, "hydrogen_bonds_taken_from_them": 6, "ωB97M-V_charge_on_them_e": 0.51, "B3LYP-D4_bonds_to_the_centre_Å": {"H₂O": [2.1, 2.103, 2.104, 2.112, 2.113, 2.114]}, "ωB97M-V_chemical_potential_less_that_with_no_outer_waters_kJ_per_mol": -19.2}, {"hydrogen_bonds_given_to_the_outer_waters": 12, "hydrogen_bonds_taken_from_them": 5, "ωB97M-V_charge_on_them_e": 0.55, "B3LYP-D4_bonds_to_the_centre_Å": {"H₂O": [2.098, 2.099, 2.101, 2.102, 2.119, 2.124]}, "ωB97M-V_chemical_potential_less_that_with_no_outer_waters_kJ_per_mol": -19.9}, {"hydrogen_bonds_given_to_the_outer_waters": 12, "hydrogen_bonds_taken_from_them": 5, "ωB97M-V_charge_on_them_e": 0.56, "B3LYP-D4_bonds_to_the_centre_Å": {"H₂O": [2.079, 2.094, 2.108, 2.108, 2.121, 2.14]}, "ωB97M-V_chemical_potential_less_that_with_no_outer_waters_kJ_per_mol": -19.3}]}, {"species": "C₄H₂O₄²⁻", "spin": "singlet", "ωB97M-V_most_negative_donor's_charge_e": -0.79, "ωB97M-V_levels_eV": {"highest filled": -9.112, "lowest empty": 1.179}, "ωB97M-V_dipole_D": 7.71, "ωB97M-V_SMD_solvation_energy_kJ_per_mol": -893.0, "B3LYP-D4_zero_point_energy_kJ_per_mol": 148.7, "symmetry_number": 1, "searched": {"relaxations by the learned potential": 176, "constitutions ranked by DFT": 1, "forms that DFT began to relax": 2}, "its_clusters_with_outer_waters": [{"hydrogen_bonds_given_to_the_outer_waters": 0, "hydrogen_bonds_taken_from_them": 9, "ωB97M-V_charge_on_them_e": -0.61, "ωB97M-V_chemical_potential_less_that_with_no_outer_waters_kJ_per_mol": -40.2}, {"hydrogen_bonds_given_to_the_outer_waters": 0, "hydrogen_bonds_taken_from_them": 8, "ωB97M-V_charge_on_them_e": -0.58, "ωB97M-V_chemical_potential_less_that_with_no_outer_waters_kJ_per_mol": -35.7}, {"hydrogen_bonds_given_to_the_outer_waters": 0, "hydrogen_bonds_taken_from_them": 9, "ωB97M-V_charge_on_them_e": -0.61, "ωB97M-V_chemical_potential_less_that_with_no_outer_waters_kJ_per_mol": -31.8}]}, {"species": "[Ni(C₄H₂O₄)(H₂O)₅]", "spin": "triplet", "spins_tried": ["triplet"], "ωB97M-V_⟨S²⟩": 2.003, "coordination_number": 6, "shape": "octahedral", "opposite_each_other": ["H₂O and H₂O", "H₂O and H₂O", "H₂O and carboxyl O of C₄H₂O₄"], "bonds_to_the_centre": [{"donor": "carboxyl O of C₄H₂O₄", "B3LYP-D4_lengths_Å": [2.051], "ωB97M-V_bond_orders": [0.19]}, {"donor": "H₂O", "B3LYP-D4_lengths_Å": [2.086, 2.097, 2.101, 2.101, 2.106], "ωB97M-V_bond_orders": [0.17, 0.16, 0.15, 0.16, 0.17]}], "ωB97M-V_charges_e": {"Ni": 1.39, "C₄H₂O₄": -1.61, "H₂O, on average": 0.04}, "ωB97M-V_spin_on_the_centre": 1.77, "most_positive_proton": {"on": "O", "ωB97M-V_charge_e": 0.434, "B3LYP-D4_bond_length_Å": 0.971}, "ωB97M-V_levels_eV": {"highest filled": -9.555, "lowest empty": 0.604}, "ωB97M-V_dipole_D": 17.2, "ωB97M-V_SMD_solvation_energy_kJ_per_mol": -214.7, "B3LYP-D4_zero_point_energy_kJ_per_mol": 485.0, "symmetry_number": 4, "searched": {"relaxations by the learned potential": 220, "constitutions ranked by DFT": 32, "forms that DFT began to relax": 9}, "B3LYP-D4_harmonic_wavenumbers_cm⁻¹": "3i 56 59 80 87 117 123 130 137 139 157 168 178 194 198 216 247 254 263 270 302 338 342 348 383 390 430 459 463 469 477 541 579 586 594 617 623 645 681 769 813 838 855 904 922 968 1006 1010 1176 1323 1426 1443 1538 1561 1577 1581 1588 1604 1632 1695 3096 3160 3189 3220 3312 3748 3751 3794 3800 3802 3823 3824", "B3LYP-D4_atoms_Å": "Ni 0.000 0.000 0.000; O -3.938 2.114 -1.198; C -3.771 1.159 -0.409; O -3.396 -0.010 -0.753; C -4.107 1.415 1.040; C -3.240 1.535 2.059; C -1.772 1.317 1.928; O -1.251 1.432 0.768; O -1.127 0.987 2.961; H -5.177 1.548 1.237; H -3.611 1.724 3.070; O -1.478 -1.437 0.428; O 0.880 -0.316 1.865; O 1.290 -1.435 -0.830; O -0.942 0.177 -1.870; O 1.389 1.468 -0.559; H -1.566 -1.625 1.375; H -2.331 -1.002 0.151; H 1.743 0.120 1.945; H 0.252 0.204 2.450; H 1.445 -2.191 -0.239; H 0.937 -1.821 -1.648; H -1.917 0.154 -1.686; H -0.775 1.038 -2.285; H 2.312 1.166 -0.542; H 1.363 2.246 0.023", "its_clusters_with_outer_waters": [{"hydrogen_bonds_given_to_the_outer_waters": 7, "hydrogen_bonds_taken_from_them": 9, "ωB97M-V_charge_on_them_e": -0.03, "B3LYP-D4_bonds_to_the_centre_Å": {"carboxyl O of C₄H₂O₄": [2.059], "H₂O": [2.086, 2.099, 2.102, 2.115, 2.121]}, "ωB97M-V_chemical_potential_less_that_with_no_outer_waters_kJ_per_mol": -30.2}], "the_first_cluster's_B3LYP-D4_atoms_Å": "Ni 0.000 0.000 0.000; O -3.061 3.270 -1.237; C -3.501 2.210 -0.714; O -3.589 1.106 -1.320; C -4.032 2.297 0.695; C -3.423 1.861 1.811; C -2.082 1.217 1.809; O -1.395 1.321 0.740; O -1.675 0.616 2.843; H -5.022 2.761 0.775; H -3.921 1.952 2.778; O -1.284 -1.631 0.330; O 0.789 -0.208 1.934; O 1.490 -1.214 -0.810; O -0.957 0.272 -1.866; O 1.314 1.592 -0.487; H -1.322 -1.920 1.279; H -2.242 -1.440 0.123; H 1.548 0.413 2.126; H 0.020 0.110 2.468; H 1.628 -2.073 -0.328; H 1.194 -1.491 -1.708; H -1.921 0.380 -1.698; H -0.717 1.160 -2.243; H 2.140 1.503 0.014; H 0.947 2.470 -0.228; O 1.561 3.830 2.731; H 0.955 3.857 1.947; H 2.129 4.610 2.642; O -0.641 -3.848 -1.123; H -0.968 -3.085 -0.583; H -1.363 -4.494 -1.133; O -0.767 2.840 -2.719; H -1.612 3.049 -2.251; H -0.088 3.312 -2.213; O 2.807 1.425 2.553; H 3.538 1.479 1.919; H 2.422 2.340 2.595; O 1.739 -3.656 0.366; H 1.513 -3.464 1.304; H 0.906 -3.958 -0.054; O -3.173 0.493 5.157; H -2.639 0.545 4.329; H -2.640 -0.046 5.759; O 0.119 -1.994 -3.120; H -0.421 -1.221 -2.848; H -0.232 -2.737 -2.583; O -1.988 5.506 -0.165; H -2.488 4.733 -0.532; H -1.832 6.088 -0.925; O -1.616 -2.285 2.955; H -0.686 -2.522 3.162; H -1.683 -1.331 3.153; O -0.059 3.700 0.555; H -0.619 4.458 0.259; H -0.689 2.954 0.665; O 1.130 -2.725 2.910; H 1.150 -1.782 2.608; H 1.768 -2.789 3.637; O -3.889 -1.224 -0.096; H -4.295 -1.104 0.776; H -3.877 -0.316 -0.505"}], "run_times": ["a search by a learned potential (OrbMol-v2, with a cheap continuum), with single points by B3LYP-D4 in C-PCM water in PySCF, 3 runs (3 to 19 atoms): 18 to 129 s each on 8 vCPUs (AMD EPYC, Intel Xeon).", "relaxation of the likeliest forms by B3LYP-D4 in C-PCM water, in PySCF (19 atoms): 481 s on 8 vCPUs (AMD EPYC).", "a search by a learned potential (OrbMol-v2, with a cheap continuum), with single points and forces by B3LYP-D4 in C-PCM water in PySCF (19 atoms): 189 s on 8 vCPUs (AMD EPYC).", "relaxation of the likeliest forms by B3LYP-D4 in C-PCM water, in PySCF, 2 runs (3 to 10 atoms): 17 to 430 s each on 4 vCPUs (AMD EPYC).", "vibrations by B3LYP-D4 in C-PCM water, in PySCF, 2 runs (3 to 10 atoms): 5 to 171 s each on 4 vCPUs (AMD EPYC, Intel Xeon).", "def2-TZVPD single points in PySCF, in four functionals in SMD water, and in ωB97M-V also in C-PCM and a vacuum, 6 runs (3 to 19 atoms): 11 to 470 s each on 4 vCPUs (AMD EPYC, Intel Xeon).", "vibrations by B3LYP-D4 in C-PCM water, in PySCF, 2 runs (19 to 26 atoms): 258 to 1,430 s each on 16 vCPUs (AMD EPYC).", "a search of outer waters by a learned potential (OrbMol-v2, with a cheap continuum), 7 runs (46 to 62 atoms): 555 to 1,250 s each on 32 vCPUs (AMD EPYC, Intel Xeon).", "relaxation with outer waters by B3LYP-D4 in C-PCM water, in PySCF, 6 runs (46 to 55 atoms): 665 to 1,260 s each on 16 vCPUs (AMD EPYC, Intel Xeon).", "vibrations with outer waters by B3LYP-D4 in C-PCM water, in PySCF, 17 runs (46 to 62 atoms): 1,627 to 4,986 s each on 32 vCPUs (AMD EPYC, Intel Xeon).", "def2-TZVPD single points in PySCF, in three functionals in SMD water, 6 runs (46 to 55 atoms): 734 to 1,486 s each on 16 vCPUs (AMD EPYC, Intel Xeon).", "a search by a learned potential (OrbMol-v2, with a cheap continuum), with single points and forces by B3LYP-D4 in C-PCM water in PySCF (26 atoms): 858 s on 16 vCPUs (Intel Xeon).", "relaxation of the likeliest forms by B3LYP-D4 in C-PCM water, in PySCF (26 atoms): 1,022 s on 16 vCPUs (AMD EPYC).", "def2-TZVPD single points in PySCF, in four functionals in SMD water, and in ωB97M-V also in C-PCM and a vacuum, 3 runs (26 atoms): 967 to 1,391 s each on 8 vCPUs (AMD EPYC, Intel Xeon).", "relaxation with outer waters by B3LYP-D4 in C-PCM water, in PySCF (62 atoms): 1,786 s on 32 vCPUs (AMD EPYC).", "def2-TZVPD single points in PySCF, in three functionals in SMD water (62 atoms): 1,574 s on 32 vCPUs (AMD EPYC)."]}